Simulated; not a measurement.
{"formula": "Ca2LaSbO6", "space_group": "R-3", "property": "spin–orbit splittings at the band edges", "method": {"name": "r²SCAN with spin–orbit coupling", "program": "dft", "known_error": "In our tests on 11 semiconductors with no atom heavier than tellurium, r²SCAN's split-off energies were typically 5% under the measured ones (in Carrier and Wei, arXiv:cond-mat/0403409), while its gaps are usually too narrow, and its spin splittings have had only one test against measurement (Sakano et al., arXiv:1205.3005)."}, "notes": ["The bands, and so the gap, were made self-consistent with spin–orbit coupling, with no atom moved.", "The crystal has an inversion, which with time reversal keeps every level twofold, so no band's spins are split.", "Coordinates of k are in the reciprocal axes of the conventional cell.", "The remaining notes are on the crystal's structure and ground state.", "The gap in r²SCAN is typically 20 to 30% too narrow, by our tests."], "structure": {"cell": {"a": 5.932, "c": 14.24}, "sites": [["Ca", "6c", 0, 0, 0.2784], ["La", "3a", 0, 0, 0], ["Sb", "3b", 0, 0, 0.5], ["O", "18f", 0.0506, 0.4099, 0.2504]], "relaxed_in": "r²SCAN", "starting_structure": "a guess, made by putting other elements into a structure that a learned potential had relaxed, and scaling its cell"}, "values": {"r²SCAN_gap_without_the_coupling_eV": 4.64, "r²SCAN_gap_with_the_coupling_eV": 4.64, "valence_top_at": "zone-boundary point k = (0.5, 0, 0.5)", "conduction_bottom_at": "Γ", "valence_spin_splitting_meV": 0, "valence_spin_splitting_coefficient_α_eV_Å": 0, "conduction_spin_splitting_meV": 0, "conduction_spin_splitting_coefficient_α_eV_Å": 0}, "ground_state": {"method": "r²SCAN", "program": "dft", "energy_above_hull_meV_per_atom": 83, "magnetic_order": "none"}, "notes_on_the_results": {"notes": ["Without the coupling, neither edge is a threefold level that lies clear of the other bands, so no split-off energy is given.", "The remaining notes are on the crystal's structure and ground state.", "The crystal lies 83 meV per atom above another structure of this formula, one from the Materials Project in space group Pc."]}, "run_times": {"this_property": ["r²SCAN+SOC single point with band energies (10 atoms, 4×4×4 k-mesh, with a search for the band edges over many further k-points): 6 s on 16 vCPUs (AMD EPYC)."]}}